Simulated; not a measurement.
{"formula": "CuMn2O4", "space_group": "Imma", "property": "plasma frequency and Fermi velocity", "method": {"name": "r²SCAN+U (U = 3 eV on Cu and 1.7 eV on Mn)", "program": "The DFT code and BoltzTraP2 26.3.1", "known_error": "In our tests on 28 metals, its plasma frequencies missed the measured ones by 13% in the median and were mostly too high, most of all in the magnets Fe and FeSn, at 1.7 and 2.6 times the measured."}, "notes": ["These figures depend on the U, and this method can leave a real Mott insulator metallic.", "These are the figures of the magnetic order that is given, and can change much with that order.", "The remaining notes are on the crystal's structure and ground state.", "r²SCAN+U can choose the wrong magnetic order, or give one to a crystal that really has none."], "caution": "Some of these results are doubtful; see the notes after them.", "values": {"plasma_frequency_eV": null, "rms_fermi_velocity_1e5_m_per_s": null, "resistivity_times_mean_free_path_1e-16_ohm_m2": null, "spin_polarisation_of_current_percent": null}, "structure": {"cell": {"a": 5.763, "b": 5.794, "c": 8.816}, "sites": [["Cu", "4e", 0, 0.25, 0.6164], ["Mn", "4a", 0, 0, 0], ["Mn", "4c", 0.25, 0.25, 0.25], ["O", "8h", 0, 0.0301, 0.2496], ["O", "8i", 0.2241, 0.25, 0.0286]], "relaxed_in": "r²SCAN+U (U = 3 eV on Cu and 1.7 eV on Mn)", "starting_structure": "a calculated one from the Materials Project"}, "ground_state": {"method": "r²SCAN+U", "program": "dft", "energy_above_hull_meV_per_atom": 25, "magnetic_order": "ferromagnetic", "kind_of_order_is_decided_in_this_method": false}, "notes_on_the_results": {"notes": ["BoltzTraP2 interpolated the bands from 1014 irreducible k-points. The sums over the Fermi surface are at 300 K, without spin–orbit coupling. The plasma frequency is Drude's, unscreened. All electrons are taken to have one mean free path λ, which isn't calculated. Correlations that make electrons heavier are left out. The figures below failed a check, so they are only a guide, and aren't given as values.", "The plasma frequency is 0.23 eV along c, 0.23 along b and 0.13 along a, with a root mean square of 0.20. The root-mean-square velocity is 1.39 × 10⁵ m/s.", "The resistivity times λ is 1400 × 10⁻¹⁶ Ω m² along c, 1700 along b and 4000 along a, with a harmonic mean of 1900. A product of over 999 isn't given as a value, since it is only rough, and the k-mesh's noise can make it far too low.", "The mean plasma frequency is 0.20 eV for the majority spin and 0.00 eV for the minority spin, which add in squares. In these sums the two spins have 0.01 and 0.00 states per eV and atom. With one relaxation time, the current's spin polarisation is 100%, in favour of the majority spin.", "With under 0.02 states per eV and atom at the Fermi level the sums are unsure, since the k-meshes may miss or misjudge such small pockets of carriers. The valence and conduction bands overlap by next to nothing, if at all, so the number of carriers depends strongly on the temperature.", "A plasma frequency under 0.2 eV may be mostly the k-mesh's noise.", "The remaining notes are on the crystal's structure and ground state.", "The crystal's relaxation began in space group C2/m with 14 atoms in the primitive cell, and ended within 0.03 Å of the higher symmetry of space group Imma.", "The gap depends on the magnetic order: on the k-points of the final runs in r²SCAN+U, an order with opposed spins at +8.1 meV per Mn has a gap of about 0.7 eV, where the given order has none.", "The crystal comes out as a metal with its U, which suits insulators: a U favours moments, and an order of charges or orbitals that would open a gap can be missed."]}, "run_times": {"this_property": ["r²SCAN+U single point with band energies, 6 runs (14 atoms, 576 k-points, spin-polarised): from 35 s (bands at 134 k-points) to 61 s (bands at 507 k-points) on 16 vCPUs (AMD EPYC), summing to 4.6 min.", "BoltzTraP2, band interpolation and Boltzmann transport, 3 runs (14 atoms, 6 bands): from 4 s (134 irreducible k-points) to 7 s (1,014 irreducible k-points) on 4 vCPUs (AMD EPYC), summing to 15 s.", "Together these used 74 vCPU-minutes."]}}